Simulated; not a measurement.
{"formula": "CaAg2BiSb", "space_group": "P4/nmm", "property": "plasma frequency and Fermi velocity", "method": {"name": "r²SCAN+rVV10", "program": "The DFT code and BoltzTraP2 26.3.1", "known_error": "In our tests on 28 metals, its plasma frequencies missed the measured ones by 13% in the median and were mostly too high, most of all in the magnets Fe and FeSn, at 1.7 and 2.6 times the measured."}, "notes": ["BoltzTraP2 interpolated the bands from 528 irreducible k-points. The sums over the Fermi surface are at 300 K, without spin–orbit coupling. The plasma frequency is Drude's, unscreened. All electrons are taken to have one mean free path λ, which isn't calculated. Correlations that make electrons heavier are left out."], "structure": {"origin_choice": 2, "cell": {"a": 4.59, "c": 12.313}, "sites": [["Ca", "2c", 0.25, 0.25, 0.217], ["Ag", "2a", 0.75, 0.25, 0], ["Ag", "2c", 0.25, 0.25, 0.6502], ["Bi", "2b", 0.75, 0.25, 0.5], ["Sb", "2c", 0.25, 0.25, 0.864]], "relaxed_in": "r²SCAN+rVV10", "starting_structure": "a calculated one from the Open Quantum Materials Database"}, "values": {"plasma_frequency_eV": 4.54, "rms_fermi_velocity_1e5_m_per_s": 10.3, "resistivity_times_mean_free_path_1e-16_ohm_m2": 26.5, "lowest_plasma_frequency_eV": 1.05, "highest_plasma_frequency_eV": 5.51, "resistivity_times_mean_free_path_along_best_axis_1e-16_ohm_m2": 18.2, "resistivity_times_mean_free_path_along_worst_axis_1e-16_ohm_m2": 292}, "ground_state": {"method": "r²SCAN+rVV10", "program": "dft", "energy_above_hull_meV_per_atom": 122, "magnetic_order": "none"}, "notes_on_the_results": {"notes": ["The plasma frequency is 5.51 eV in the ab plane and 1.05 along c, with a root mean square of 4.54. On their own k-mesh, these sums have 0.19 states per eV and atom at the Fermi level.", "The resistivity times λ is 18.2 × 10⁻¹⁶ Ω m² in the ab plane and 292 along c, with a harmonic mean of 26.5."]}, "run_times": {"this_property": ["r²SCAN+rVV10 single point with band energies, 7 runs (10 atoms, 196 k-points): from 8 s (bands at 216 k-points) to 32 s (bands at 320 k-points) on 16 vCPUs, summing to 2.0 min.", "BoltzTraP2, band interpolation and Boltzmann transport, 4 runs (10 atoms, 5 bands): from 5 s (40 irreducible k-points) to 5 s (528 irreducible k-points) on 4 vCPUs (AMD EPYC), summing to 20 s.", "Together these used 33 vCPU-minutes."]}}